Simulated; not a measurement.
{"material": "amorphous In₇₀Sn₁₈W₁₂ oxide", "family": "amorphous oxide semiconductors", "design": {"base": "In", "second": "W", "second_percent": 12, "third": "Sn", "third_percent": 18, "fourth": null, "fourth_percent": 0}, "nominal_atomic_percent": {"In": 25.27, "O": 63.9, "Sn": 6.5, "W": 4.33}, "method": "One cell of this glass, which learned potentials quenched from the melt and DFT then relaxed. One cell's values scatter about the glass's. Springs kept the hot anions from pairing. So fast a quench leaves more disorder than a real glass has, and the composition may really crystallise or unmix. VASP then calculated the cells in r²SCAN+rVV10 at one k-point, without spin. A cell counts as relaxed if no force is over 0.15 eV/Å. A learned potential proposes how the ions follow a strain or a field, and directions in which it slides are pinned. That can leave one cell's modulus a fifth too high. The moduli are Voigt's averages, an upper bound. Neighbours are counted within 1.32 times the cation's usual distance to its three nearest anions, and their means are over the cations. The mean bond length averages each kind of bond's median. The formation energy is from the elements' crystals and molecules, whose runs had their own cutoff and k-meshes, with no correction. The electrons' responses are plain r²SCAN's. ε∞ is from our DFT code, by perturbation theory on a 3×3×3 mesh, with the cells as VASP had relaxed them. The ions' part of κ is VASP's, with Born charges from a finite field at one k-point. The spectrum is VASP's, of independent electrons on a 3×3×3 mesh, with the empty bands raised by HSE06's shift. Tauc's line is fitted where α is 30,000 to 200,000 per cm, and no gap is given where it ends well below the cells' lowest transitions. The index is at 633 nm, from our DFT code's ε∞, with that spectrum's dispersion.", "check_against_measurements": {"summary": "Against measurements on dense films and bulk glasses of oxides and oxynitrides, this method's mean error, and its root-mean-square error in a change, were: density 1% low and 5% (45 cases); Young's modulus 18% low and 21% (29 cases); index 1% high and 3% (34 cases); dielectric constant κ 3% low and 37% (76 cases); Tauc gap 13% low and 23% (31 cases, and 1 with no value). Over amorphous materials of all sorts, they were 1% high and 2% for 50 bond lengths, and 1% high and 13% for 53 coordination numbers. No formation energy or thermal conductivity was compared. Those cases had ε∞ from VASP's finite field at one k-point, so the index and κ with our DFT code's ε∞ haven't been compared with measurements.", "properties": {"density": {"bar": "met", "least_change_taken_as_resolved": "12%"}, "Young's modulus": {"bar": "missed, with an error in a change of 21% (23% among films), against a bar of 11% and 64% for predicting no change", "least_change_taken_as_resolved": "26%"}, "refractive index": {"bar": "missed, with an error in a change of 4.1% among films, against a bar of 3.5% and 19% for predicting no change", "least_change_taken_as_resolved": "7%"}, "dielectric constant κ": {"bar": "missed, with an error in a change of 37% (45% among films), against a bar of 15% and 90% for predicting no change", "least_change_taken_as_resolved": "57%"}, "mean bond length": {"bar": "missed, with an error in a change of 2.7% among films, against a bar of 2% and 22% for predicting no change", "least_change_taken_as_resolved": "4%"}, "mean coordination number": {"bar": "missed, with an error in a change of 13% (15% among films), against a bar of 10% and 69% for predicting no change", "least_change_taken_as_resolved": "17%"}}}, "atoms_in_the_cell": {"In": 26, "O": 65, "Sn": 7, "W": 4}, "density_g_per_cm3": 7.137, "youngs_modulus_gpa": 116.574, "mean_coordination": 5.973, "mean_bond_length_angstrom": 2.119, "formation_energy_ev_per_atom": -1.874, "static_dielectric_constant": 20.882, "refractive_index": 2.202, "tauc_gap_ev": 2.939, "bulk_modulus_gpa": 124.044, "shear_modulus_gpa": 43.389, "electronic_dielectric_constant": 4.591, "hse06_gap_between_levels_at_gamma_ev": 2.302, "failures": [], "structure_from_the_learned_potential": {"cubic_cell_side_angstrom": 10.977, "positions_angstrom": {"In": [[0.979, 4.808, 0.977], [7.506, 10.51, 4.929], [10.538, 3.008, 6.13], [9.658, 1.761, 1.267], [0.145, 8.006, 2.346], [7.562, 7.523, 2.482], [8.907, 9.602, 10.88], [6.68, 0.496, 9.686], [1.571, 10.884, 0.748], [7.188, 4.091, 0.653], [3.674, 5.335, 10.436], [4.467, 5.185, 2.719], [1.496, 2.495, 2.997], [7.367, 8.465, 7.792], [10.859, 6.078, 7.561], [10.457, 0.166, 8.504], [9.666, 7.796, 5.291], [4.174, 2.275, 0.862], [5.803, 3.578, 8.706], [3.22, 8.234, 1.611], [1.762, 5.703, 4.588], [7.342, 2.455, 4.112], [9.366, 6.449, 10.73], [1.634, 8.072, 9.869], [3.919, 0.28, 3.943], [7.297, 5.34, 5.911]], "O": [[3.34, 8.237, 6.182], [8.485, 3.323, 2.309], [10.335, 4.136, 8.27], [5.987, 10.178, 7.97], [1.539, 9.498, 8.278], [0.492, 2.811, 1.109], [8.392, 9.193, 6.208], [10.102, 5.603, 1.51], [8.846, 6.547, 6.848], [4.513, 6.863, 0.667], [0.138, 10.498, 6.434], [7.246, 9.379, 3.236], [3.041, 4.405, 1.256], [10.928, 6.661, 3.94], [7.698, 3.765, 7.69], [1.602, 9.396, 2.263], [2.533, 1.467, 10.527], [0.639, 4.351, 3.289], [3.362, 10.692, 7.034], [1.554, 4.162, 9.788], [3.158, 6.991, 3.488], [0.703, 1.849, 4.85], [6.613, 1.099, 5.99], [5.345, 4.864, 7.184], [2.039, 10.281, 4.813], [0.134, 0.651, 2.392], [2.86, 9.389, 10.853], [4.525, 9.483, 2.813], [9.676, 1.843, 10.051], [5.72, 6.799, 3.257], [3.326, 5.602, 5.971], [8.938, 0.939, 4.329], [8.045, 7.703, 9.665], [10.891, 6.994, 9.374], [6.029, 4.002, 4.784], [1.038, 1.666, 8.347], [9.373, 8.119, 1.24], [5.244, 9.988, 5.292], [5.863, 5.192, 10.093], [5.198, 1.576, 8.243], [3.081, 3.242, 7.55], [10.142, 9.258, 3.891], [0.731, 7.846, 6.316], [8.348, 6.342, 4.047], [1.494, 6.917, 0.808], [5.878, 7.226, 6.013], [8.918, 3.865, 4.978], [4.147, 1.692, 5.563], [9.465, 1.811, 7.501], [6.014, 0.945, 3.267], [7.189, 2.548, 9.956], [3.004, 1.221, 2.3], [4.09, 3.282, 9.935], [8.1, 0.303, 0.955], [8.831, 4.454, 10.28], [5.369, 0.569, 0.346], [5.594, 7.609, 8.658], [3.189, 3.929, 3.979], [8.398, 10.398, 9.011], [6.662, 8.945, 0.58], [0.554, 4.834, 6.086], [7.427, 6.193, 0.919], [5.556, 3.592, 1.794], [2.974, 6.578, 8.882], [10.918, 10.211, 10.416]], "Sn": [[9.672, 4.924, 3.358], [10.841, 0.069, 4.361], [4.316, 6.722, 7.342], [4.74, 8.088, 4.481], [6.205, 7.199, 10.544], [6.316, 10.528, 1.835], [4.165, 3.733, 5.764]], "W": [[2.289, 2.687, 9.095], [8.986, 3.133, 8.899], [1.8, 9.412, 6.498], [5.056, 0.373, 6.86]]}}, "structure_relaxed_by_dft": {"cubic_cell_side_angstrom": 10.917, "positions_angstrom": {"In": [[0.963, 4.792, 0.97], [7.476, 10.446, 4.886], [10.511, 2.955, 6.136], [9.604, 1.752, 1.267], [0.142, 7.968, 2.328], [7.581, 7.452, 2.532], [8.853, 9.542, 10.823], [6.642, 0.43, 9.651], [1.572, 10.848, 0.759], [7.153, 4.068, 0.664], [3.605, 5.341, 10.351], [4.45, 5.171, 2.686], [1.525, 2.516, 3.0], [7.329, 8.342, 7.725], [10.852, 6.029, 7.557], [10.427, 0.093, 8.437], [9.665, 7.777, 5.319], [4.13, 2.299, 0.828], [5.775, 3.559, 8.671], [3.2, 8.2, 1.587], [1.749, 5.728, 4.591], [7.31, 2.459, 4.07], [9.305, 6.392, 10.672], [1.567, 8.118, 9.813], [3.899, 0.284, 3.901], [7.296, 5.285, 5.935]], "O": [[3.338, 8.187, 6.127], [8.45, 3.316, 2.318], [10.26, 4.102, 8.245], [5.959, 10.094, 7.919], [1.377, 9.534, 8.214], [0.493, 2.804, 1.122], [8.351, 9.154, 6.18], [10.034, 5.589, 1.534], [8.813, 6.53, 6.871], [4.488, 6.81, 0.694], [0.12, 10.43, 6.332], [7.194, 9.322, 3.191], [3.027, 4.367, 1.239], [10.872, 6.646, 3.937], [7.651, 3.759, 7.646], [1.604, 9.354, 2.263], [2.476, 1.456, 10.399], [0.659, 4.357, 3.285], [3.331, 10.59, 7.003], [1.522, 4.166, 9.71], [3.158, 6.962, 3.461], [0.718, 1.837, 4.821], [6.601, 1.106, 5.992], [5.308, 4.843, 7.158], [2.018, 10.218, 4.759], [0.131, 0.639, 2.362], [2.872, 9.374, 10.769], [4.512, 9.443, 2.776], [9.658, 1.789, 10.013], [5.723, 6.751, 3.266], [3.336, 5.583, 5.905], [8.885, 0.95, 4.283], [7.991, 7.621, 9.602], [10.81, 6.986, 9.337], [6.008, 3.979, 4.77], [0.97, 1.694, 8.199], [9.301, 8.067, 1.242], [5.239, 9.932, 5.262], [5.826, 5.16, 10.056], [5.136, 1.56, 8.209], [3.049, 3.23, 7.455], [10.045, 9.202, 3.845], [0.782, 7.772, 6.292], [8.32, 6.287, 4.1], [1.491, 6.884, 0.785], [5.886, 7.203, 6.012], [8.887, 3.821, 4.989], [4.117, 1.658, 5.535], [9.375, 1.757, 7.468], [5.98, 0.943, 3.261], [7.167, 2.49, 9.889], [2.978, 1.202, 2.248], [4.035, 3.289, 9.845], [8.04, 0.312, 0.951], [8.792, 4.393, 10.254], [5.311, 0.598, 0.338], [5.52, 7.579, 8.637], [3.185, 3.876, 3.939], [8.377, 10.312, 8.944], [6.592, 8.978, 0.459], [0.576, 4.788, 6.076], [7.37, 6.166, 0.947], [5.537, 3.557, 1.805], [2.891, 6.578, 8.802], [10.879, 10.09, 10.397]], "Sn": [[9.635, 4.886, 3.38], [10.772, 0.069, 4.308], [4.286, 6.688, 7.305], [4.742, 8.045, 4.458], [6.165, 7.165, 10.502], [6.26, 10.476, 1.809], [4.156, 3.709, 5.717]], "W": [[2.239, 2.679, 8.993], [8.927, 3.054, 8.853], [1.835, 9.396, 6.451], [5.06, 0.373, 6.822]]}}, "run_times": ["melt and quench on the learned potential PET-MAD-S 1.6, 6 runs (98 to 103 atoms): 5,895 to 16,705 s each on 4 vCPUs (AMD EPYC, Intel Xeon).", "r²SCAN response to a field in our DFT code, 4 runs (98 to 103 atoms): 28 to 33 s each on one H100."]}